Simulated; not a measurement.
{"formula": "NaBr", "space_group": "Fm-3m", "property": "the elastic constants, and the bulk, shear and Young's moduli", "method": {"name": "small strains, starting from the crystal as relaxed in PBE", "program": "our DFT code", "run_in": "PBE", "as_run": ["Our DFT code strained the relaxed crystal, in PBE."], "in_general": "The cell is strained slightly along each independent direction, its atoms are relaxed, and the elastic constants are read from the stresses, in the ground state's own method and magnetic order. The moduli are Hill's means for a dense polycrystal at 0 K. They say how a perfect crystal gives at first, and nothing of when it yields or breaks. Our DFT code, VASP or ABINIT gives the forces and stresses, and our own scripts fit the constants to them. Outside our DFT code they also relax the atoms, and they correct VASP's stress for its cutoff."}, "notes": ["Our DFT code strained the relaxed crystal, in PBE."], "structure": {"cell": {"a": 6.033}, "sites": [["Na", "4a", 0, 0, 0], ["Br", "4b", 0.5, 0.5, 0.5]], "relaxed_in": "PBE", "starting_structure": "a measured one from the Crystallography Open Database"}, "values": {"bulk_modulus_in_GPa": 20, "shear_modulus_in_GPa": 11, "Young's_modulus_in_GPa": 28}, "notes_on_the_results": {"notes": ["Elastic constants in GPa (atoms relaxed under strains of about 1%): C₁₁ = 38.7, C₁₂ = 10.0, C₄₄ = 9.6.", "A polycrystal, by Hill's mean: bulk modulus 19.5 GPa, shear modulus 11.3 GPa, Young's modulus 28.4 GPa, Poisson's ratio 0.26."]}, "run_times": {"this_calculation": ["Our DFT code, PBE relaxation in a fixed cell for the elastic constants, 2 runs (2 atoms, 7×7×7 k-mesh, 1 step): 1 to 3 s each on 4 vCPUs (Intel Xeon)."]}}